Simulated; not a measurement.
{"formula": "Mg5PdAg6", "space_group": "Immm", "property": "electric field gradients and quadrupole couplings", "method": {"name": "r²SCAN", "program": "our DFT code", "known_error": "In our tests on 74 crystals, 83 quadrupole couplings of various elements lay typically 10% from the measured ones, and within 25% four times in five, though small ones can be far off."}, "notes": ["The gradients are for atoms at rest. Vzz is the tensor's principal value of largest size. A coupling is the size of eQVzz/h, for the isotope's tabulated quadrupole moment Q (Stone, IAEA, INDC(NDS)-0833, 2021). A site's number counts its element's sites in the structure's order.", "The gradient at Pd is what is left of large parts that cancel. In our repeats of gradients over 0.3 × 10²¹ V/m² that passed our other checks, our DFT code's and VASP's sizes differed by over a quarter at 3 of 36 sites of Pd and 12 of 55 of Pt."], "caution": "Some of these results are doubtful; see the notes after them.", "values": {"sites": {"Mg1": {"Vzz_1e21_V_per_m2": -0.19, "asymmetry": 0.49, "Vzz_axis": "along a", "isotope": "25Mg", "quadrupole_coupling_size_MHz": 0.922, "highest_NQR_line_MHz": 0.265}, "Mg2": {"Vzz_1e21_V_per_m2": 0.2, "asymmetry": 0.99, "isotope": "25Mg", "quadrupole_coupling_size_MHz": 0.941, "highest_NQR_line_MHz": 0.249}, "Mg3": {"Vzz_1e21_V_per_m2": 0.11, "asymmetry": 0.02, "Vzz_axis": "along c", "isotope": "25Mg", "quadrupole_coupling_size_MHz": 0.542, "highest_NQR_line_MHz": 0.163}, "Pd": {"Vzz_1e21_V_per_m2": -3.42, "asymmetry": 0.86, "isotope": "105Pd", "quadrupole_coupling_size_MHz": 54.5, "highest_NQR_line_MHz": 14.8}, "Ag1": {"Vzz_1e21_V_per_m2": -3.23, "asymmetry": 0.63}, "Ag2": {"Vzz_1e21_V_per_m2": -4.33, "asymmetry": 0.41}}}, "structure": {"cell": {"a": 4.297, "b": 7.544, "c": 12.971}, "sites": [["Mg", "2a", 0, 0, 0], ["Mg", "4i", 0, 0, 0.351], ["Mg", "4j", 0.5, 0, 0.1742], ["Pd", "2d", 0.5, 0, 0.5], ["Ag", "4h", 0, 0.2649, 0.5], ["Ag", "8l", 0, 0.2448, 0.166]], "relaxed_in": "r²SCAN", "starting_structure": "a calculated one from the Alexandria database"}, "ground_state": {"method": "r²SCAN", "program": "our DFT code", "energy_above_hull_meV_per_atom": 54, "magnetic_order": "none"}, "notes_on_the_results": {"notes": ["At Mg1, a coarser mesh of k-points changes the gradient by 7%.", "At Mg3, a coarser mesh of k-points changes the gradient by 25%.", "At Pd, Ag1 and Ag2, a coarser mesh of k-points may change the gradient by up to a quarter, or by 0.04 × 10²¹ V/m² where it is small.", "Where the asymmetry is near 1, Vzz's sign and axis say little."]}, "run_times": {"this_property": ["Our DFT code, r²SCAN single point with electric field gradients, 2 runs (12 atoms): 9 s (480 k-points) and 15 s (960 k-points) on 16 vCPUs (AMD EPYC)."]}}